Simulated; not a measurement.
{"formula": "RbCr3S5", "space_group": "C2/m", "property": "surface energy and band edges", "of": {"face": "(2 0 -1)", "terminations": ["Rb, with S at 0.69 Å beneath it as cut", "CrS2, with Rb at 1.49 Å and CrS at 2.24 Å beneath it as cut"]}, "method": {"name": "r²SCAN on a slab", "program": "dft"}, "notes": ["The cut breaks 10.6 Rb–S (3.28 to 3.71 Å) and 5.3 Cr–S (2.37 to 2.44 Å) bonds per nm², for the two new faces together.", "The slab's two sides differ, so its energy and stress are their means, and any pair of numbers is in the order of the terminations.", "The slab is bare and stoichiometric. A learned potential (PET-OMat) chose its cut.", "The remaining notes are on the crystal's structure and ground state.", "r²SCAN can choose the wrong magnetic order, or give one to a crystal that really has none."], "caution": "Some of these results are doubtful; see the notes after them.", "structure": {"cell": {"a": 19.538, "b": 3.533, "c": 12.197, "beta": 123.03}, "sites": [["Rb", "4i", 0.246, 0, 0.3332], ["Cr", "2a", 0, 0, 0], ["Cr", "2c", 0, 0, 0.5], ["Cr", "4i", 0.3363, 0, 0.1112], ["Cr", "4i", 0.486, 0, 0.731], ["S", "4i", 0.0755, 0, 0.8936], ["S", "4i", 0.0912, 0, 0.4175], ["S", "4i", 0.2427, 0, 0.8836], ["S", "4i", 0.4207, 0, 0.8476], ["S", "4i", 0.425, 0, 0.3494]], "relaxed_in": "r²SCAN", "starting_structure": "a calculated one from the Materials Project", "slab": {"atoms": 108, "thickness_A": 28.0, "surface_cell": {"a": 3.53, "b": 21.38, "gamma": 90.0}}}, "values": {"mean_surface_energy_J_per_m2": null, "ionisation_energy_eV": null, "electron_affinity_eV": null}, "ground_state": {"method": "r²SCAN", "program": "dft", "energy_above_hull_meV_per_atom": 0, "magnetic_order": "antiferromagnetic", "kind_of_order_is_decided_in_this_method": false}, "notes_on_the_results": {"notes": ["As cut, the slab has an electric field inside, from a polar cut or from charge that passes between its sides, and it wasn't relaxed. Another termination of this face needn't have one. Such a field tilts a slab's levels, and makes its energy depend on its thickness. So its figures are unreliable, and none is given as a value.", "The remaining notes are on the crystal's structure and ground state.", "The magnetic order is undecided, since the lowest states are too close to rank with confidence.", "In its magnetic order, a distortion shifts atoms by up to 0.03 Å, which is averaged out in the structure that is given.", "Without a U, the gap in r²SCAN of a compound with moments on an open d shell can be several times too narrow."], "on_the_method": {"known_error": "None applies, since it gives no value."}}, "run_times": {"this_property": ["The learned potential PET-OMat, first guess at the structure, which DFT may not use (36 atoms): 9 s on 4 vCPUs (Intel Xeon).", "The learned potential PET-OMat, screening and relaxations of candidate slabs, 4 runs: from 1.8 min (at most 96 atoms, 1 face) to 4.3 min (at most 200 atoms, 7 faces) on 16 vCPUs, summing to 12 min.", "r²SCAN single point, 26 runs (spin-polarised): from 16 s (36 atoms, 18 k-points) to 9.8 min (108 atoms, 48 k-points, cell with vacuum) on 16 vCPUs (AMD EPYC), summing to 81 min.", "r²SCAN single point, 2 runs (spin-polarised): 4.1 min (72 atoms, 192 k-points) and 11 min (144 atoms, 48 k-points, cell with vacuum) on 32 vCPUs.", "r²SCAN single point, 2 runs (spin-polarised): 4.2 min (36 atoms, 336 k-points) and 8.9 min (72 atoms, 48 k-points, cell with vacuum) on 16 vCPUs.", "r²SCAN single point (36 atoms, 80 k-points, spin-polarised): 4 s on one H100 GPU.", "r²SCAN relaxation in a fixed cell, 2 runs (72 atoms, spin-polarised, cell with vacuum): 1.8 min (5 k-points, 5 steps) and 4.8 min (22 k-points, 4 steps) on 16 vCPUs (AMD EPYC).", "r²SCAN relaxation in a fixed cell, 2 runs (spin-polarised, cell with vacuum, 5 steps): 6.3 min (108 atoms, 22 k-points) and 6.9 min (144 atoms, 12 k-points) on 32 vCPUs (AMD EPYC).", "r²SCAN relaxation in a fixed cell, 5 runs (spin-polarised, cell with vacuum): from 76 s (72 atoms, 5 k-points, 4 steps) to 4.8 min (108 atoms, 7 k-points, 5 steps) on 16 vCPUs (AMD EPYC), summing to 14 min.", "HSE06 single point with band energies (36 atoms, 12 k-points, bands at 5 k-points, spin-polarised): 96 s on 32 vCPUs (AMD EPYC).", "r²SCAN single point with band energies, 4 runs (spin-polarised): from 12 s (36 atoms, 12 k-points, bands at 1 k-point) to 14 min (144 atoms, 12 k-points, bands at 17 k-points, cell with vacuum) on 16 vCPUs (AMD EPYC), summing to 31 min.", "HSE06 single point, 4 runs (72 atoms, spin-polarised, cell with vacuum): from 12 min (5 k-points) to 15 min (6 k-points) on 16 vCPUs (AMD EPYC), summing to 54 min.", "Together these used 72 vCPU-hours and 4 s of an H100.", "These runs were for 6 cuts of its faces together."]}}